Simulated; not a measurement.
{"formula": "LaOS", "space_group": "Cmce", "property": "vacancy", "of": {"defect": "S vacancy", "charge": 0}, "method": {"name": "r²SCAN supercell, relaxed in a fixed cell", "program": "dft", "known_error": "In 25 pure metals the vacancy's energy was 0.3 eV from the measured one on average and up to 1.1 eV off, and five vacancies other than O's in compounds with a gap were 0.2 to 1.1 eV too low; no alloy or metallic compound was checked, and of magnetic compounds only two oxides, whose O vacancies were 0.3 and 0.9 eV too high."}, "notes": ["It is in a supercell of 72 atoms that repeats every 11.9 Å.", "In the compound the chemical potential of S is at most its element's, and wherever it is lower, the vacancy costs less by as much.", "Only the neutral defect was calculated, though in a crystal with a gap a charged one may cost less.", "The remaining notes are on the crystal's structure and ground state.", "The gap in r²SCAN is typically 20 to 30% too narrow, by our tests."], "structure": {"cell": {"a": 13.27, "b": 5.95, "c": 5.945}, "sites": [["La", "8d", 0.1612, 0, 0], ["O", "8e", 0.25, 0.2442, 0.25], ["S", "8f", 0, 0.1247, 0.625]], "relaxed_in": "r²SCAN", "starting_structure": "a calculated one from the Materials Project"}, "values": {"formation_energy_with_its_atom_put_in_its_element_eV": 0.75, "the_same_with_no_atom_moved_eV": 1.38, "element_as": "orthorhombic S₈ (space group Fddd)", "change_of_net_moment_muB": 0.0}, "ground_state": {"method": "r²SCAN", "program": "dft", "energy_above_hull_meV_per_atom": 0, "magnetic_order": "none"}, "notes_on_the_results": {"notes": ["Relaxing moves the nearest atom, S, by 1.06 Å inwards.", "The crystal's gap in r²SCAN is 1.83 eV, and the vacancy leaves no level deep in it, and no free electrons or holes.", "A learned potential (PET-OMat) gave DFT its first guess, and found no other low minimum by pushing the atoms around this vacancy. From the undistorted crystal, DFT reached the same energy.", "The remaining notes are on the crystal's structure and ground state.", "The crystal's relaxation began in space group Pbcm with 24 atoms in the primitive cell, and ended within 0.03 Å of the higher symmetry of space group Cmce."]}, "run_times": {"this_property": ["The learned potential PET-OMat, relaxations of a supercell with a vacancy (71 atoms, 1 defect position): 29 s on 16 vCPUs (AMD EPYC).", "r²SCAN relaxation in a fixed cell, 3 runs (8 k-points): from 45 s (71 atoms, 11 steps) to 2.4 min (71 atoms, 7 steps) on 16 vCPUs, summing to 4.1 min.", "r²SCAN single point, 6 runs (71 atoms): from 14 s (8 k-points) to 92 s (8 k-points, spin-polarised) on 16 vCPUs, summing to 5.9 min.", "r²SCAN single point, 2 runs (12 atoms): 13 s (48 k-points) and 19 s (96 k-points) on 4 vCPUs (Intel Xeon).", "Together these used 2.8 vCPU-hours.", "Its runs, timed or not, include those on the perfect crystal, but not any shared ones behind its element's energy."]}}